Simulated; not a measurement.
{"formula": "Zn2TeSe", "space_group": "P-4m2", "property": "core-level shift in X-ray photoemission", "of": {"line": "Te 3d", "reference": "NiTe₂, in space group 164"}, "method": {"name": "r²SCAN without spin–orbit coupling, with a core electron taken out of one atom in a supercell of 32 atoms, and the valence electrons relaxed (ΔSCF). Our own script subtracts the reference crystal's result", "program": "VASP 6.6.1, with our DFT code and pydefect 0.10.1 for a charged supercell's images", "known_error": "In our tests on 31 lines of mostly covalent crystals with a gap and no oxygen or halogen, it missed the measured shifts by 0.3 eV on average, usually too high, and by about 0.9 in diamond, AlN and ZnS, while in ionic oxides most shifts were about 1 eV too high."}, "notes": ["The hole leaves the supercell charged. The screening part includes a correction of +0.31 eV for its periodic images, with the electrons' permittivity of 7.2 that our DFT code gives in r²SCAN.", "Counted from the valence band's top, as the known error's measurements of such crystals are too, a shift tells as much of that top as of the atom's charge. Counted from the Fermi level, as most spectra are, the line would lie higher by up to that top's real distance from the conduction band. The top is r²SCAN's, whose error differs between kinds of state, so a small shift between two crystals with unlike tops may be the functional's.", "If the valence band's top is mainly of the p states of Te, spin–orbit coupling would raise it, and the shift with it, by tenths of an eV.", "A positive shift is a higher binding energy than the reference's. The initial-state part is from the level's depth in the ground state, and the screening part is positive where the hole is screened less well than in the reference. Satellites, vibrations and surfaces are left out.", "The level's depth is from the crystal's own cell, and the screening part from two runs of the supercell with the same settings, with the hole and without. There the hole's atom is a species of its own, and the others may have softer PAW files.", "The reference was calculated at its measured structure.", "The remaining notes are on the crystal's structure and ground state.", "The gap in r²SCAN+rVV10 is typically 20 to 30% too narrow, by our tests.", "With spin–orbit coupling a gap in r²SCAN+rVV10 is usually too narrow, so it needn't be nearer the real one than the gap without."], "caution": "The crystal's structure or ground state is in some doubt; see the notes after the results.", "structure": {"cell": {"a": 4.152, "c": 5.847}, "sites": [["Zn", "2g", 0, 0.5, 0.2686], ["Te", "1a", 0, 0, 0], ["Se", "1c", 0.5, 0.5, 0.5]], "relaxed_in": "r²SCAN+rVV10", "starting_structure": "an ordered model of a disordered alloy, made by putting other elements into a structure from the Materials Project or the Crystallography Open Database and relaxing it with the learned potential PET-OMat"}, "values": {"binding_energy_from_the_valence_band_top_eV": 572.18, "binding_energy_shift_eV": -0.44, "initial_state_part_eV": -1.54, "screening_part_eV": 1.1, "counted_from": "the valence band's top", "reference_counted_from": "the Fermi level"}, "ground_state": {"method": "r²SCAN+rVV10", "program": "our DFT code", "energy_above_hull_meV_per_atom": 25, "magnetic_order": "none"}, "notes_on_the_results": {"notes": ["The remaining notes are on the crystal's structure and ground state.", "Another structure of this formula, one from Alexandria in space group I-42d, lies 11 meV per atom below the crystal."]}, "run_times": {"this_property": ["Our DFT code, r²SCAN DFPT permittivity and Born charges with their ground state (4 atoms, 245 k-points, 968-point k-mesh for the density and further k-points of its own for the field's response): 49 s on 4 vCPUs (AMD EPYC).", "pydefect, image-charge correction: 2 s on 4 vCPUs (AMD EPYC).", "Its runs, timed or not, include those on its reference."]}}